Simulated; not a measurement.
{"formula": "Cu2CdSiSe3S", "space_group": "Cm", "property": "point defect", "of": {"defect": "Se vacancy", "site": ["Se", "2a", 0.6423, 0, 0.2172]}, "method": {"name": "HSE06 supercell at one k-point, with the atoms held where r²SCAN left them after a search in PBEsol, and corrected for its size", "program": "VASP 6.6.1, with our DFT code for the band gap and the permittivities, our DFT code for the step to the valence-band top, and pydefect 0.10.1 for the correction", "known_error": "Seven anion vacancies' levels were 0.5 eV from measured ones on average. Any check of this hybrid's levels against measurement, here or in the notes, used r²SCAN's step from the supercell's highest filled level to the valence-band top. None was repeated with the hybrid's own step, which is used here. That step is calculated in our DFT code, and is taken to be the same in VASP."}, "notes": ["Only the nearest neighbours are listed, so longer bonds may be left out.", "The remaining notes are on the crystal's structure and ground state.", "r²SCAN puts Cu's and Ag's filled d levels too high, so such a compound's gap is typically 0.6 to 1.1 eV too narrow, and can close."], "caution": "Some of these results are doubtful; see the notes after them.", "structure": {"cell": {"a": 7.996, "b": 8.022, "c": 6.658, "beta": 126.3}, "sites": [["Cu", "4b", 0, 0.2357, 0], ["Cd", "2a", 0.4883, 0, 0.4791], ["Si", "2a", 0.9994, 0, 0.4806], ["Se", "2a", 0.6423, 0, 0.2172], ["Se", "4b", 0.1274, 0.2235, 0.7484], ["S", "2a", 0.0897, 0, 0.2321]], "relaxed_in": "r²SCAN", "starting_structure": "a calculated one from the Open Quantum Materials Database"}, "values": {"host_band_gap_eV": 1.67, "stable_charges": [2, 0, -1], "transition_levels": [{"charges": "+2/0", "above_valence_band_eV": 0.27, "below_conduction_band_eV": 1.41}, {"charges": "0/-1", "above_valence_band_eV": 1.62, "below_conduction_band_eV": 0.05}]}, "ground_state": {"method": "r²SCAN", "program": "our DFT code", "energy_above_hull_meV_per_atom": 7, "magnetic_order": "none"}, "notes_on_the_results": {"notes": ["Charges from +2 to −2 were calculated, in a supercell of 48 atoms whose images lie 10.4 Å apart. There, at one mean-value k-point, away from Γ, VASP relaxed 16 defect structures with PBEsol, and then, with r²SCAN, the best at each charge that the defect held. A relaxation stops, often at its first step in the second functional, once it is predicted to gain under 4 meV more in the first or 8 meV in the second, and that gain is counted. One that runs out of steps may have up to 50 meV left. The size correction (after Kumagai and Oba) uses a static permittivity of 10.1 to 11.2 by axis. Of two sites it is on the one that is lowest at a charge of +2, by 0.04 eV in PBEsol. Its other charges were started only there, and on another site its levels may differ.", "VASP then ran HSE06 on five of the defect's structures and on the perfect cell, with the atoms held. Those are the states that were stable in r²SCAN or might become so, and the hybrid hasn't tested any other charge. The valence-band top is the perfect cell's highest level, moved by HSE06's own step from its k-point to the true top, and the gap of 1.7 eV is HSE06's by our DFT code. The step from the perfect cell's highest filled level to the valence-band top is 0.26 eV, by two HSE06 runs in our DFT code on r²SCAN's structures: the perfect supercell at its one k-point, and the crystal's own cell on a k-mesh. Having only one k-point shifts that level, usually downwards through the exact exchange, and counting the step from it cancels that error.", "As the Fermi level rises through the gap, the defect's charge goes from +2 to 0, then −1. (+2/0) lies 0.27 eV above the valence-band top and 1.41 eV below the conduction-band bottom. It takes more than one electron at once (negative U), and there the charge +1 lies 0.49 eV higher. (0/−1) lies 1.62 eV above the valence-band top and 0.05 eV below the conduction-band bottom.", "Counting from the valence-band top, the study from r²SCAN's energies, in the same gap, has (+2/0) at 0.30 eV; (0/−1) at 1.54 eV.", "At a charge of +2, its nearest Si (at first 2.30 Å away) moves about 0.65 Å outwards, its 2 nearest Cu (at first 2.44 Å away) move about 0.65 Å outwards, and its nearest Cd (at first 2.66 Å away) moves about 0.65 Å outwards. At a charge of 0, one Cd atom nearby moves 1.3 Å towards the site, and then has 1 Si at 2.63 Å and 2 Se at 2.76 Å. At a charge of −1, with one unpaired electron and 51% of the atoms' spin on one Cd and one Si, one Cd atom nearby moves 2.0 Å towards the site, and then has 1 Si at 2.71 Å and 2 Cu at 2.82 to 2.87 Å.", "That near the valence-band top, and at so high a charge, (+2/0) may not lie in the gap at all, given the error of the correction for the cell's size.", "The level (0/−1) lies so near the conduction-band bottom that the charge −1 may not be stable."]}, "run_times": {"this_property": ["Our DFT code, r²SCAN single point (8 atoms, 60 k-points): 9 s on 4 vCPUs (AMD EPYC).", "Our DFT code, HSE06 single point with band energies (8 atoms, 100 k-points, bands at 2 k-points): 2.0 min on 16 vCPUs (Intel Xeon).", "Our DFT code, r²SCAN single point with band energies (8 atoms, 5×5×5 k-mesh, bands at 4 k-points): 28 s on 4 vCPUs (Intel Xeon).", "Our DFT code, r²SCAN DFPT Γ-point phonons, permittivity and Born charges with their ground state (8 atoms, 128 k-points, 432-point k-mesh for the density and further k-points of its own for the field's response): 2.2 min on 16 vCPUs (AMD EPYC).", "pydefect, finite-size charge corrections, 20 runs: 2 to 3 s each on 4 vCPUs (Intel Xeon), summing to 43 s.", "Our DFT code, HSE06 single point of the perfect supercell for the step to the valence-band top (48 atoms, 1 k-point): 18 s on 16 vCPUs (Intel Xeon).", "Our DFT code, HSE06 single point with band edges for the step to the valence-band top (8 atoms, 125 k-points): 22 s on 16 vCPUs (Intel Xeon).", "Its runs, timed or not, include those on the perfect crystal, and the semilocal search for the defect's structures."]}}